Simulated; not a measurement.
{"formula": "Ca3Ti2O7", "space_group": "I4/mmm", "property": "lattice thermal conductivity", "of": {"temperature_K": 300}, "method": {"name": "harmonic phonons by finite displacements in r²SCAN", "program": "Our DFT code for the forces and phonopy 4.13 for the interpolation, with our own scripts for the force constants and sums", "known_error": "In our tests of r²SCAN, 11 of 136 crystals with a measured structure had an imaginary mode, and in 7 crystals whose lowest mode was at 20i to 73i cm⁻¹, VASP's lay within 9 cm⁻¹ of it."}, "notes": ["Wavevectors q are in the reciprocal axes of the conventional cell.", "The remaining notes are on the crystal's structure and ground state.", "The gap in r²SCAN is typically 20 to 30% too narrow, by our tests."], "caution": "Some of these results are doubtful; see the notes after them.", "structure": {"cell": {"a": 3.842, "c": 19.48}, "sites": [["Ca", "2a", 0, 0, 0], ["Ca", "4e", 0, 0, 0.1851], ["Ti", "4e", 0, 0, 0.3993], ["O", "2b", 0, 0, 0.5], ["O", "4e", 0, 0, 0.3003], ["O", "8g", 0, 0.5, 0.0987]], "relaxed_in": "r²SCAN", "starting_structure": "a guess, made by putting other elements into another crystal's structure, and relaxing or resizing it with learned potentials"}, "values": {"conductivity_W_per_m_K": null}, "ground_state": {"method": "r²SCAN", "program": "our DFT code", "energy_above_hull_meV_per_atom": 47, "magnetic_order": "none"}, "notes_on_the_results": {"notes": ["No conductivity was calculated, since the Boltzmann equation needs every phonon to be real.", "There are imaginary modes at 4 of the 4 wavevectors that were calculated. The lowest calculated mode is 169i cm⁻¹ at q = (1/2, 1/2, 0). It has 94% of its kinetic energy on O. O moves furthest. So the crystal would distort at 0 K, unless zero-point motion prevents it. Heat can make such a structure stable, which harmonic phonons can't show.", "The remaining notes are on the crystal's structure and ground state.", "Another structure of this formula, one from the Materials Project in space group Cmc2_1, lies 36 meV per atom below the crystal."]}, "run_times": {"this_property": ["Our DFT code, r²SCAN single point (12 atoms, 200 k-points): 12 s on 4 vCPUs (AMD EPYC).", "Our DFT code, r²SCAN single point, 37 runs: from 7 s (12 atoms, 200 k-points) to 26 s (24 atoms, 100 k-points) on 16 vCPUs (AMD EPYC), summing to 9.5 min.", "Our DFT code, r²SCAN DFPT permittivity and Born charges with their ground state (12 atoms, 100 k-points, further k-points of its own for the field's response): 13 s on 16 vCPUs (AMD EPYC).", "phonopy, phonon spectrum and thermal properties from given force constants (12 atoms): 4 s on 4 vCPUs (AMD EPYC).", "phonopy, phonon density of states from given force constants (12 atoms): 3 s on 4 vCPUs (AMD EPYC).", "Together these used 2.6 vCPU-hours."]}}